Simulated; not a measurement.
{"formula": "Ba2SrSc2O6", "space_group": "I4/mmm", "property": "band gap", "method": {"name": "HSE06, without phonons or spin–orbit coupling, but for the values that name the coupling", "program": "dft"}, "notes": ["Coordinates of k are in the reciprocal axes of the conventional cell."], "values": {"band_gap_eV": 4.03, "gap_type": "direct", "valence_top_at": "zone-boundary point k = (0.5, 0.5, 0)", "conduction_bottom_at": "zone-boundary point k = (0.5, 0.5, 0)", "least_direct_gap_eV": 4.03, "band_gap_with_spin_orbit_eV": 4.03}, "structure": {"cell": {"a": 4.109, "c": 20.813}, "sites": [["Ba", "4e", 0, 0, 0.1801], ["Sr", "2a", 0, 0, 0], ["Sc", "4e", 0, 0, 0.4031], ["O", "4e", 0, 0, 0.3082], ["O", "8g", 0, 0.5, 0.079]], "relaxed_in": "r²SCAN", "starting_structure": "a calculated one from the Open Quantum Materials Database"}, "ground_state": {"method": "r²SCAN", "program": "dft", "energy_above_hull_meV_per_atom": 0, "band_gap_eV": 3.03, "magnetic_order": "none"}, "notes_on_the_results": {"notes": ["The valence bands are as high at the zone-boundary point k = (0.5, 0.5, 0.5), to within 0.01 eV.", "Spin–orbit coupling doesn't change the gap in r²SCAN on this structure, and so is taken not to change HSE06's."], "on_the_method": {"known_error": "In our tests on crystals other than halides to which it gave 4 to 6 eV, HSE06 missed 14 measured band gaps by 0.4 eV on average, nearly always too narrow, and 28 edges of absorption by as much, either way."}}, "run_times": {"this_property": ["HSE06 single point with band energies (11 atoms, 49 k-points, bands at 3 k-points): 12 s on 16 vCPUs (AMD EPYC).", "r²SCAN+SOC single point with band energies (11 atoms, 64 k-points, with a search for the band edges over many further k-points): 12 s on 16 vCPUs (AMD EPYC).", "Together these used 6.4 vCPU-minutes.", "Of these, the runs added for a study of the band edges with spin–orbit coupling (methods run: r²SCAN+SOC) used 3.2 vCPU-minutes.", "A calculation may also rest on runs that weren't added for it."]}}